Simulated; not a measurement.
{"formula": "LaMgInTe3", "space_group": "Cmcm", "property": "electric field gradients and quadrupole couplings", "method": {"name": "r²SCAN+rVV10", "program": "dft", "known_error": "In our tests on 74 crystals, 83 quadrupole couplings of various elements lay typically 10% from the measured ones, and within 25% four times in five, though small ones can be far off."}, "notes": ["The gradients are for atoms at rest. Vzz is the tensor's principal value of largest size. A coupling is the size of eQVzz/h, for the isotope's tabulated quadrupole moment Q (Stone, IAEA, INDC(NDS)-0833, 2021). A site's number counts its element's sites in the structure's order.", "Spin–orbit coupling is left out, which can move the gradients at and beside In and Te. In our tests it moved some heavy elements' by next to nothing, and Bi's in Bi₂Se₃ by over half.", "The remaining notes are on the crystal's structure and ground state.", "The gap in r²SCAN+rVV10 is typically 20 to 30% too narrow, by our tests."], "structure": {"cell": {"a": 4.605, "b": 14.838, "c": 12.222}, "sites": [["La", "4a", 0, 0, 0], ["Mg", "4c", 0, 0.4668, 0.25], ["In", "4c", 0, 0.758, 0.25], ["Te", "4c", 0, 0.0789, 0.25], ["Te", "8f", 0, 0.3583, 0.0663]], "relaxed_in": "r²SCAN+rVV10", "starting_structure": "a calculated one from the Open Quantum Materials Database"}, "values": {"sites": {"La": {"Vzz_1e21_V_per_m2": 5.08, "asymmetry": 0.26, "isotope": "139La", "quadrupole_coupling_size_MHz": 25.3, "highest_NQR_line_MHz": 5.39}, "Mg": {"Vzz_1e21_V_per_m2": -0.82, "asymmetry": 0.06, "isotope": "25Mg", "quadrupole_coupling_size_MHz": 3.93, "highest_NQR_line_MHz": 1.18}, "In": {"Vzz_1e21_V_per_m2": -2.57, "asymmetry": 0.14, "Vzz_axis": "along a", "isotope": "115In", "quadrupole_coupling_size_MHz": 47.9, "highest_NQR_line_MHz": 7.98}, "Te1": {"Vzz_1e21_V_per_m2": -11.6, "asymmetry": 0.63}, "Te2": {"Vzz_1e21_V_per_m2": 9.44, "asymmetry": 0.21}}}, "ground_state": {"method": "r²SCAN+rVV10", "program": "dft", "energy_above_hull_meV_per_atom": 130, "magnetic_order": "none"}, "notes_on_the_results": {"notes": ["By Löwdin's projections, In's p orbital along the axis of Vzz holds 0.38 electrons, and the two across it 0.34 each on average. These counts move charge from anions to cations, so they compare only between sites with like neighbours, and to about 0.03 electron. In our tests an imbalance of under 0.2 electron followed the gradient poorly."]}, "run_times": {"this_property": ["r²SCAN+rVV10 single point with electric field gradients (12 atoms, 96 k-points): 27 s on 4 vCPUs (AMD EPYC).", "r²SCAN+rVV10 single point (12 atoms, 96 k-points): 43 s on 4 vCPUs (AMD EPYC).", "Together these used 4.7 vCPU-minutes."]}}